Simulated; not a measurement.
{"formula": "K3Sr2UTe6", "space_group": "C2/m", "property": "altermagnetism and spin splitting", "method": {"name": "r²SCAN+rVV10", "program": "dft", "known_error": "Its classing of a given order agreed with a second analysis for all 137 antiferromagnets in our tests, so it is as sure as the calculated order and structure."}, "notes": ["These values belong to the calculated collinear order, which may well not be the real one, and another order would have others.", "The values leave out spin–orbit coupling.", "The remaining notes are on the crystal's structure and ground state.", "A partly filled 5f shell has several states in r²SCAN, and a calculation can end in one that is up to 0.1 eV per atom above the lowest, with another gap and another ranking of the magnetic orders.", "The moments on uranium are the spins alone, without the orbital moment, which opposes the spin and is usually as large or larger. The real moments on uranium, and their order, may be quite different, or they may vanish.", "With moments on an open 5f shell, the gap in r²SCAN+rVV10 was typically one to two thirds of HSE06's in our tests, both without spin–orbit coupling, which may narrow them.", "r²SCAN+rVV10 can choose the wrong magnetic order, or give one to a crystal that really has none."], "structure": {"cell": {"a": 8.08, "b": 13.975, "c": 8.478, "beta": 108.58}, "sites": [["K", "2a", 0, 0, 0], ["K", "4g", 0, 0.3253, 0], ["Sr", "4h", 0, 0.1656, 0.5], ["U", "2d", 0, 0.5, 0.5], ["Te", "4i", 0.2696, 0, 0.719], ["Te", "8j", 0.2254, 0.3467, 0.7171]], "relaxed_in": "r²SCAN+rVV10", "starting_structure": "a calculated one from the Alexandria database"}, "values": {"is_altermagnet": false, "largest_spin_moment_within_a_sphere_μB": 1.7}, "ground_state": {"method": "r²SCAN+rVV10", "program": "dft", "energy_above_hull_meV_per_atom": 0, "magnetic_order": "antiferromagnetic"}, "notes_on_the_results": {"notes": ["In the calculated order, spins are opposed in 2/3 of the U–U pairs at 8.07 Å and in all at 8.48 Å. The real crystal's pattern can be another.", "It isn't an altermagnet, since a translation takes one spin's atoms to the other's, which makes the two spins' bands the same at every k-point. None of the orders that were searched is one."]}}